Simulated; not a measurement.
{"compound": "Cr(C10H10)(CO)3", "formula": "C13H10CrO3", "g_per_mol": 266.2, "ligands_with_charges_guessed_from_their_bond_lengths": {"C10H10": "CC1=Cc2ccccc2C1, bound by 6 C", "CO": "[C-]#[O+], bound by 1 C"}, "crystal": "The start is a measured structure (at 173 K, Christophe Werlé et al., 2013, doi:10.1021/ja4076327; COD 4121198). As it's used here, it's in P2_12_12_1 and is made of molecules, with 4 C13H10CrO3 in a primitive cell.", "method": "Plane-wave PAW DFT in VASP 6.6.1, at 520 eV, without spin–orbit coupling. rev-vdW-DF2 relaxed the crystal, with its cell and in its starting symmetry unless a mode at Γ proved clearly unstable, and the free molecule. r²SCAN-D4, r²SCAN+rVV10 and, in all but the dearest crystals, PBE0-D4 are single points on those structures. The compound is taken to stay this crystal and to evaporate whole: melting, other crystal forms, the loss of a ligand and decomposition weren't calculated, so a value doesn't show that it can be sublimed. Each molecule is in a cube that keeps it over 9 Å from its images, with a dipole correction. The crystal's k-mesh is 2×2×2 for its energies, in a primitive cell of 8.5×10.6×12.1 Å, and repeats over at least 10.5 Å for its relaxation. PBE0's exact exchange is cut off at 7 Å in both phases. No larger or smaller molecule was tried in the vapour. Every method shares rev-vdW-DF2's harmonic vibrations. The crystal has no thermal expansion or disorder, which overstates the entropy of sublimation and the pressure. The gas is ideal, with one conformer and any mirror image. Above its melting point the real pressure is the liquid's, which is lower. The vibrations come from finite differences, of 0.007 Å in the gas and 0.007 Å in the crystal, in a cell of 216 atoms at one k-point, with Phonopy and no dipole–dipole correction. Imaginary modes count as real, and none as under 8 cm⁻¹. By our own approximation, each group that can turn has a weak further spring, so that its entropy tends to a free rotor's and doesn't grow without limit.", "known_errors": ["In a check against measurements, rev-vdW-DF2 met our marks for enthalpies and temperatures, but missed our mark for changes between like compounds. They're mostly halides, carbonyls, cyclopentadienyls and β-diketonates, with no amide or alkoxide. Some vibrations, single points and gases' shapes were redone after its first scores.", "On 69 measured crystals the enthalpy's mean error was 13% in rev-vdW-DF2, 13% in r²SCAN-D4, 19% in r²SCAN+rVV10 and 11% in PBE0-D4, with biases of +8%, +3%, +17% and +3%. Part of that is the measurements', as two of one compound differ by 13% on average, in the 39 that have several. In rev-vdW-DF2 the change between 92 like pairs was off by 14 kJ/mol (81% of its mean size), with the right sign in 40 of the 53 changes of 10 kJ/mol or more.", "On 29, the kelvins at which a measured pressure is reached were off by 8%, 12%, 8% and 12%, in that order of methods, and the pressures by a mean 1.0, 1.6, 1.0 and 1.7 powers of ten. For the 16 metal-organics, hypothetical packings included, log10 of the calculated pressure over the measured one averaged +1.2, +1.9, +0.1 and +2.4, and 9 M(acac)3's entropies of sublimation were 12 to 20% too high, which r²SCAN+rVV10's high enthalpies offset.", "Hypothetical packings were off by 24% in 25 enthalpies and 15% in 6 temperatures, in rev-vdW-DF2. The worst temperature, ZrBr4's, was off by -44%.", "A second DFT program, our DFT code, repeated 44 early crystals' static energies on the same structures. It differed by a mean 1.5% in r²SCAN+rVV10, but was always lower in rev-vdW-DF2: by 4 to 7% for compounds with carbon, and by up to 18% for halides.", "In small crystals, 680 eV (six tested) or finer grids (five) moved the static energies by 0.6% at most. Another 3 Å on the least vacuum and the mesh's least repeat (eleven) moved them by up to 0.3%, or 2% in SbI3. A larger cell for the vibrations moved six crystals' entropies by up to 1.6%, and their lowest optical modes by up to 7%, but in 39 whose first cell had forces of over 0.04 eV/Å it moved the entropy by up to 6%, and in 17 of those a low mode by 10 to 58%. ", "For a random 30 early molecules of over 35 atoms, a longer search of the gas's shapes, from another seed, gained at most 0.6 kJ/mol (0.3% of the static energy). "], "spin": {"net_unpaired_electrons": "0", "about": "No other spin of the crystal's own molecule was calculated."}, "sublimation": [{"change": "Cr(C10H10)(CO)3, crystal → Cr(C10H10)(CO)3, gas", "static_energy_kJ_per_mol": {"rev-vdW-DF2": 119.1, "r²SCAN-D4": 115.2, "r²SCAN+rVV10": 127.4, "PBE0-D4": 111.0, "range": "16.4 kJ/mol, 14% of their mean size"}, "enthalpy_at_298_K_kJ_per_mol": {"rev-vdW-DF2": 113.5, "r²SCAN-D4": 109.7, "r²SCAN+rVV10": 121.8, "PBE0-D4": 105.4, "range": "16.4 kJ/mol, 15% of their mean size"}, "entropy_at_298_K_and_1_bar_J_per_mol_K": 225, "zero_point_change_kJ_per_mol": -4.0}], "vapour_pressure_over_the_crystal": {"°C": [25, 75, 125, 175], "log10_Pa": {"r²SCAN-D4": [-2.4, 2.4, 3.9], "r²SCAN+rVV10": [-4.6, -1.5, 0.8, 2.5], "PBE0-D4": [-1.7, 0.9, 2.9, 4.4]}, "K_at_which_it_is_133_Pa_(1_Torr)": {"rev-vdW-DF2": 406, "r²SCAN-D4": 392, "r²SCAN+rVV10": 436, "PBE0-D4": 376, "range": "60 K, 15% of their mean size"}}, "parts_of_the_first_static_energy_kJ_per_mol": {"parting_the_rigid_molecules_in_rev-vdW-DF2": 124.1, "their_relaxing_in_the_gas_in_rev-vdW-DF2": -5.0, "the_D4_term_of_r²SCAN-D4": 62.4, "the_D4_term_of_PBE0-D4": 104.4}, "in_rev-vdW-DF2": {"mean_bonds_Å": {"measured": {"Cr–C": 2.104}, "relaxed_crystal": {"Cr–C": 2.1}, "gas": {"Cr–C": 2.09}}, "crystal": {"density_g_per_cm3": 1.619, "short_contacts_between_molecules_Å": {"O···H": 2.39, "C···H": 2.67, "H···H": 2.26, "Cr···O": 4.35}, "lowest_optical_modes_at_Γ_cm-1": "35 39 43 45 45 51 52 53 54 61 62 63", "space_group": "P2_12_12_1", "hall_symbol": "P 2ac 2ab", "cell_Å_and_degrees": [8.543, 10.575, 12.086, 90.0, 90.0, 90.0], "fractional_sites": "Cr 0.2264 0.0508 0.0683; O 0.4969 0.1110 0.2159; O 0.4548 0.9446 0.9046; O 0.2078 0.8027 0.1865; C 0.3899 0.0889 0.1573; C 0.3652 0.9859 0.9690; C 0.2167 0.8992 0.1380; C 0.7979 0.9089 0.0856; C 0.8678 0.9345 0.9872; C 0.6768 0.8113 0.1087; C 0.8605 0.9949 0.1754; C 0.1591 0.2118 0.9607; C 0.1525 0.2510 0.0722; C 0.0729 0.1042 0.9245; C 0.0592 0.1842 0.1505; C 0.9761 0.0399 0.0003; C 0.9739 0.0786 0.1144; H 0.8457 0.8858 0.9092; H 0.6302 0.7697 0.0322; H 0.5784 0.8516 0.1563; H 0.7249 0.7338 0.1596; H 0.7663 0.0507 0.2147; H 0.9177 0.9423 0.2432; H 0.2341 0.2609 0.9019; H 0.2223 0.3320 0.0988; H 0.0818 0.0728 0.8388; H 0.0555 0.2123 0.2373"}, "gas": {"Cr(C10H10)(CO)3": {"search": "The learned potential OrbMol-v2 relaxed 32 shaken starts, with any groups turned, and no other isomer tried. DFT relaxed the shape that it has in the crystal's start, and the potential's lowest. The first ended lower, by 0.3 kJ/mol. One ring was then turned halfway to its next atom and it was relaxed again, which gained under 0.3 kJ/mol, if anything.", "ligand_atoms_at_bonding_distance": "Cr has 9 C", "dipole_D": 6.64, "symmetry_within_0.3_Å": {"symmetry_number": 1, "is_chiral": true}, "lowest_modes_cm-1": "24 63 79 81 92 103 127 155 204 235 245 311", "structure_Å": "Cr 0.515 -0.275 -0.555; O 0.109 -1.595 -3.218; O 2.812 1.253 -1.742; O -1.386 1.893 -1.371; C 0.267 -1.074 -2.181; C 1.912 0.659 -1.284; C -0.619 1.055 -1.081; C -1.928 1.174 2.090; C -0.588 1.333 2.193; C -2.992 2.117 2.529; C -2.257 -0.135 1.402; C 1.839 -1.345 0.841; C 0.855 -2.237 0.365; C 1.465 -0.111 1.453; C -0.533 -1.926 0.492; C 0.099 0.184 1.612; C -0.899 -0.719 1.105; H -0.079 2.193 2.628; H -2.570 3.000 3.028; H -3.696 1.628 3.223; H -3.588 2.460 1.665; H -2.846 -0.799 2.062; H -2.864 0.024 0.493; H 2.893 -1.576 0.692; H 1.158 -3.152 -0.145; H 2.231 0.595 1.776; H -1.286 -2.601 0.082"}}}, "run_times": ["r²SCAN single point on a molecule, to choose its spin, in VASP (27 atoms): 70 s on 16 vCPUs (AMD EPYC).", "rev-vdW-DF2 relaxation of a crystal and its cell in VASP (108 atoms): 1,539 s on 16 vCPUs (AMD EPYC).", "rev-vdW-DF2 force constants of a crystal by finite differences in VASP, 6 runs (216 atoms): 2,559 to 4,012 s each on 32 vCPUs (AMD EPYC, Intel Xeon).", "phonons and free energies from the force constants, in Phonopy (108 atoms): 5 s on 4 vCPUs (AMD EPYC).", "single points on a crystal, up to r²SCAN+rVV10, in VASP (108 atoms): 481 s on 16 vCPUs (AMD EPYC).", "single points on a crystal, up to PBE0, in VASP (108 atoms): 4,539 s on 16 vCPUs (AMD EPYC).", "rev-vdW-DF2 single point on a molecule in its crystal's shape, in VASP (27 atoms): 146 s on 16 vCPUs (AMD EPYC).", "a search of a molecule's shapes, with the learned potential OrbMol-v2 (27 atoms): 66 s on 8 vCPUs (Intel Xeon).", "rev-vdW-DF2 relaxation of a molecule in VASP, 3 runs (27 atoms): 1,491 to 1,819 s each on 16 vCPUs (AMD EPYC, Intel Xeon).", "rev-vdW-DF2 force constants of a molecule by finite differences in VASP, 3 runs (27 atoms): 1,602 to 1,846 s each on 16 vCPUs (AMD EPYC).", "single points on a molecule, up to r²SCAN+rVV10, in VASP (27 atoms): 371 s on 16 vCPUs (AMD EPYC).", "single points on a molecule, up to PBE0, in VASP (27 atoms): 289 s on 16 vCPUs (AMD EPYC)."]}